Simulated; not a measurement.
{"formula": "C4H12CoN2O6S2", "space_group": "P2_1/c", "property": "orbital make-up of the electronic states", "method": {"name": "r²SCAN+rVV10, with Löwdin's projections of the states", "program": "our DFT code", "known_error": "In our tests on 61 crystals, our DFT code and VASP agreed within 0.05 eV on a centre and 1 point on a share nine times in ten, but another choice of orbitals often changes a share by 10 to 60% of itself, and typically moves a centre by 0.1 eV, or by 0.3 for an early metal's d and 0.7 for a metal's p."}, "notes": ["Our DFT code projects the states on free atoms' orbitals, made orthogonal by Löwdin's method, and our own script averages over energy, so counts and shares are approximate.", "A shell's centre is the mean energy of the middle 80% of its filled states, over all its element's atoms, and its marks are the means around their 10% and 90% points. Its count includes its share of the bonds, so a formally empty shell has one too.", "What a shell has below the lowest energy that is counted, as in the 2s bands of N, O and F, is left out, so its count can be short.", "Energies are from the valence-band top, and states are counted down to −12 eV. A shell may have gaps between its marks, so its centre is a mean and needn't be a level. Weight in a distant band can pull a mark far out, and the centre too.", "The shares of the highest filled and the lowest empty state are means over any states that are degenerate with them. Those within 0.3 eV can differ, since a flatter band nearby can outweigh that state.", "The rest of the states lies in shells that aren't named, such as most elements' outer s, or in no orbital, as between the atoms. Most metals' empty p shells aren't projected on, so their neighbours' counts and shares take in part of that weight.", "The remaining notes are on the crystal's structure and ground state.", "Without a U, the gap in r²SCAN+rVV10 of a compound with moments on an open d shell can be several times too narrow.", "r²SCAN+rVV10 can choose the wrong magnetic order, or give one to a crystal that really has none."], "caution": "The crystal's structure or ground state is in some doubt; see the notes after the results.", "structure": {"cell": {"a": 5.053, "b": 8.111, "c": 11.978, "beta": 106.43}, "sites": [["N", "4e", 0.0769, 0.2458, 0.4944], ["H", "4e", 0.004, 0.2367, 0.7743], ["H", "4e", 0.1074, 0.6975, 0.0523], ["H", "4e", 0.1194, 0.1927, 0.5748], ["H", "4e", 0.2806, 0.0523, 0.432], ["H", "4e", 0.3197, 0.1806, 0.2633], ["H", "4e", 0.4876, 0.2243, 0.4926], ["Co", "2a", 0, 0, 0], ["C", "4e", 0.2254, 0.2434, 0.8165], ["C", "4e", 0.2843, 0.1868, 0.4385], ["O", "4e", 0.2454, 0.5617, 0.3894], ["O", "4e", 0.2608, 0.5092, 0.1899], ["O", "4e", 0.341, 0.5527, 0.6476], ["S", "4e", 0.3552, 0.0422, 0.8113]], "relaxed_in": "r²SCAN+rVV10", "starting_structure": "a measured one from the Crystallography Open Database"}, "values": {"filled_shells": {"N 2p": {"electrons_per_atom": 3.9, "centre_eV": -5.85, "lower_mark_eV": -8.7, "upper_mark_eV": -2.3}, "H 1s": {"electrons_per_atom": 0.6, "centre_eV": -6.22, "lower_mark_eV": -9.4, "upper_mark_eV": -3.3}, "Co 3d": {"electrons_per_atom": 7.2, "centre_eV": -1.79, "lower_mark_eV": -4.7, "upper_mark_eV": -0.1}, "C 2p": {"electrons_per_atom": 2.9, "centre_eV": -5.94, "lower_mark_eV": -8.7, "upper_mark_eV": -3.1}, "O 2p": {"electrons_per_atom": 4.9, "centre_eV": -4.44, "lower_mark_eV": -8.3, "upper_mark_eV": -2.2}, "S 3p": {"electrons_per_atom": 1.3, "centre_eV": -7.61, "lower_mark_eV": -8.7, "upper_mark_eV": -4.9}}, "shares_within_0.3_eV_of_the_valence_band_top_percent": {"Co 3d": 89, "O 2p": 5, "N 2p": 3, "H 1s": 1, "C 2p": 1, "the rest": 2}, "shares_within_0.3_eV_of_the_conduction_band_bottom_percent": {"Co 3d": 95, "O 2p": 3, "the rest": 1}, "shares_of_the_highest_filled_state_percent": {"Co 3d": 91, "O 2p": 7, "H 1s": 1, "the rest": 1}, "shares_of_the_lowest_empty_state_percent": {"Co 3d": 95, "O 2p": 2, "S 3p": 1, "the rest": 1}}, "ground_state": {"method": "r²SCAN+rVV10", "program": "our DFT code", "energy_above_hull_meV_per_atom": 177, "magnetic_order": "antiferromagnetic", "kind_of_order_is_decided_in_this_method": false}, "notes_on_the_results": {"notes": ["The remaining notes are on the crystal's structure and ground state.", "The magnetic order is undecided, since the lowest states are too close to rank with confidence."]}, "run_times": {"this_property": ["Our DFT code, r²SCAN+rVV10 single point with density of states (54 atoms, 45 k-points, 385-point k-mesh for the density of states, spin-polarised): 4.3 min on 16 vCPUs (AMD EPYC)."]}}